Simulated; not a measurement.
{"formula": "Ca2In6Sn", "space_group": "P-3m1", "property": "electric field gradients and quadrupole couplings", "method": {"name": "r²SCAN", "program": "dft", "known_error": "In our tests on 74 crystals, 83 quadrupole couplings of various elements lay typically 10% from the measured ones, and within 25% four times in five, though small ones can be far off."}, "notes": ["The gradients are for atoms at rest. Vzz is the tensor's principal value of largest size. A coupling is the size of eQVzz/h, for the isotope's tabulated quadrupole moment Q (Stone, IAEA, INDC(NDS)-0833, 2021).", "Spin–orbit coupling is left out, which can move the gradients at and beside In and Sn. In our tests it moved some heavy elements' by next to nothing, and Bi's in Bi₂Se₃ by over half.", "The remaining notes are on the crystal's structure and ground state.", "r²SCAN puts grey tin, the reference for Sn, about 0.1 eV per atom too far below white tin, the metal (against the real difference in Mehl et al., arXiv:2010.07168). So a metal's formation energy can be about 0.1 eV too high for each Sn atom, as our fit to measured intermetallics also finds, with a wide scatter. That changes its energy above the hull only where elemental Sn is a competing phase."], "caution": "Some of these results are doubtful; see the notes after them.", "values": {"sites": {"Ca": {"Vzz_1e21_V_per_m2": 0.28, "asymmetry": 0.0, "isotope": "43Ca", "quadrupole_coupling_size_MHz": 0.276, "highest_NQR_line_MHz": 0.059}, "In": {"Vzz_1e21_V_per_m2": 6.26, "asymmetry": 0.65, "Vzz_axis": "at 31° to its shortest bond (to Sn)", "isotope": "115In", "quadrupole_coupling_size_MHz": 117, "highest_NQR_line_MHz": 18.8}, "Sn": {"Vzz_1e21_V_per_m2": -5.93, "asymmetry": 0.0}}}, "structure": {"cell": {"a": 6.636, "c": 6.477}, "sites": [["Ca", "2d", "1/3", "2/3", 0.1367], ["In", "6i", 0.1811, 0.8189, 0.6685], ["Sn", "1a", 0, 0, 0]], "relaxed_in": "r²SCAN", "starting_structure": "a calculated one from the Alexandria database"}, "ground_state": {"method": "r²SCAN", "program": "dft", "energy_above_hull_meV_per_atom": 75, "magnetic_order": "none"}, "notes_on_the_results": {"notes": ["By Löwdin's projections, In's p orbital along the axis of Vzz holds 0.60 electrons, and the two across it 0.75 each on average. These counts move charge from anions to cations, so they compare only between sites with like neighbours, and to about 0.03 electron. In our tests an imbalance of under 0.2 electron followed the gradient poorly.", "At Ca and Sn, a coarser mesh of k-points may change the gradient by up to a quarter, or by 0.04 × 10²¹ V/m² where it is small."]}, "run_times": {"this_property": ["r²SCAN single point with electric field gradients, 2 runs (9 atoms): 8 s (900 k-points) and 16 s (1,911 k-points) on 16 vCPUs (AMD EPYC).", "r²SCAN single point (9 atoms, 486 k-points): 39 s on 4 vCPUs (Intel Xeon).", "Together these used 9.0 vCPU-minutes."]}}